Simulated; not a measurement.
{"material": "amorphous In₇₀Zn₁₃Hf₁₀Sn₇ oxide", "family": "amorphous oxide semiconductors", "design": {"base": "In", "second": "Zn", "second_percent": 13, "third": "Sn", "third_percent": 7, "fourth": "Hf", "fourth_percent": 10}, "nominal_atomic_percent": {"Hf": 3.97, "In": 27.78, "O": 60.32, "Sn": 2.78, "Zn": 5.16}, "method": "One cell of this glass, which learned potentials quenched from the melt and DFT then relaxed. One cell's values scatter about the glass's. Springs kept the hot anions from pairing. So fast a quench leaves more disorder than a real glass has, and the composition may really crystallise or unmix. VASP then calculated the cells in r²SCAN+rVV10 at one k-point, without spin. A cell counts as relaxed if no force is over 0.15 eV/Å. A learned potential proposes how the ions follow a strain or a field, and directions in which it slides are pinned. That can leave one cell's modulus a fifth too high. The moduli are Voigt's averages, an upper bound. Neighbours are counted within 1.32 times the cation's usual distance to its three nearest anions, and their means are over the cations. The mean bond length averages each kind of bond's median. The formation energy is from the elements' crystals and molecules, whose runs had their own cutoff and k-meshes, with no correction. The electrons' responses are plain r²SCAN's. The spectrum is of independent electrons on a finer mesh, with the empty bands raised by HSE06's shift. Tauc's line is fitted where α is 30,000 to 200,000 per cm, and no gap is given where it ends well below the cells' lowest transitions. The index is at 633 nm, from ε∞ in a finite field, with that spectrum's dispersion.", "check_against_measurements": {"summary": "Against measurements on dense films and bulk glasses of oxides and oxynitrides, this method's mean error, and its root-mean-square error in a change, were: density 1% low and 5% (45 cases); Young's modulus 18% low and 21% (29 cases); index 1% high and 3% (34 cases); dielectric constant κ 3% low and 37% (76 cases); Tauc gap 13% low and 23% (31 cases, and 1 with no value). Over amorphous materials of all sorts, they were 1% high and 2% for 50 bond lengths, and 1% high and 13% for 53 coordination numbers. No formation energy or thermal conductivity was compared.", "properties": {"density": {"bar": "met", "least_change_taken_as_resolved": "12%"}, "Young's modulus": {"bar": "missed, with an error in a change of 21% (23% among films), against a bar of 11% and 64% for predicting no change", "least_change_taken_as_resolved": "26%"}, "refractive index": {"bar": "missed, with an error in a change of 4.1% among films, against a bar of 3.5% and 19% for predicting no change", "least_change_taken_as_resolved": "7%"}, "dielectric constant κ": {"bar": "missed, with an error in a change of 37% (45% among films), against a bar of 15% and 90% for predicting no change", "least_change_taken_as_resolved": "57%"}, "mean bond length": {"bar": "missed, with an error in a change of 2.7% among films, against a bar of 2% and 22% for predicting no change", "least_change_taken_as_resolved": "4%"}, "mean coordination number": {"bar": "missed, with an error in a change of 13% (15% among films), against a bar of 10% and 69% for predicting no change", "least_change_taken_as_resolved": "17%"}}}, "atoms_in_the_cell": {"Hf": 4, "In": 28, "O": 61, "Sn": 3, "Zn": 5}, "density_g_per_cm3": 7.081, "youngs_modulus_gpa": 106.309, "mean_coordination": 5.6, "mean_bond_length_angstrom": 2.138, "formation_energy_ev_per_atom": -1.986, "bulk_modulus_gpa": 110.008, "shear_modulus_gpa": 39.699, "failures": [], "structure_from_the_learned_potential": {"cubic_cell_side_angstrom": 10.956, "positions_angstrom": {"Hf": [[9.741, 6.456, 9.599], [9.518, 7.926, 1.496], [8.199, 3.314, 8.072], [5.288, 10.722, 4.753]], "In": [[4.205, 7.743, 0.206], [2.405, 0.257, 9.124], [6.156, 0.116, 8.307], [2.584, 2.676, 1.495], [5.874, 5.845, 8.783], [10.258, 7.11, 4.579], [7.587, 7.124, 6.659], [7.216, 8.511, 10.32], [10.925, 8.909, 7.005], [0.134, 2.489, 9.8], [2.584, 3.066, 7.325], [2.367, 5.154, 9.895], [10.674, 5.01, 6.905], [5.721, 2.537, 2.965], [7.805, 5.166, 4.019], [10.788, 1.421, 6.257], [9.562, 10.624, 9.567], [4.557, 5.438, 2.385], [3.679, 8.497, 7.86], [10.465, 4.674, 1.704], [4.437, 6.473, 5.563], [8.109, 2.126, 0.255], [2.103, 4.411, 4.339], [5.59, 3.224, 6.186], [4.967, 0.18, 0.77], [8.632, 10.807, 2.5], [1.94, 7.077, 2.025], [6.569, 8.139, 3.263]], "O": [[7.039, 3.755, 10.151], [4.343, 4.514, 9.215], [1.907, 3.217, 10.584], [1.327, 4.455, 8.145], [9.971, 10.726, 7.325], [3.235, 7.12, 9.345], [9.471, 0.766, 4.602], [7.694, 8.761, 1.438], [6.376, 6.519, 4.787], [4.218, 10.363, 8.265], [6.965, 3.276, 4.634], [6.485, 4.647, 2.263], [0.704, 5.628, 5.231], [4.764, 8.744, 4.622], [9.66, 8.414, 10.422], [3.834, 4.432, 6.061], [8.685, 0.168, 0.459], [1.601, 9.341, 8.347], [3.116, 6.292, 3.785], [8.544, 7.163, 3.252], [3.841, 3.573, 3.151], [1.605, 2.533, 5.435], [0.49, 0.276, 10.464], [7.656, 1.818, 2.343], [7.873, 6.952, 8.778], [3.743, 1.94, 8.625], [10.949, 6.744, 2.497], [1.077, 1.616, 8.033], [5.083, 0.45, 2.788], [9.078, 1.825, 9.17], [10.793, 7.075, 7.983], [9.444, 4.106, 3.395], [6.571, 10.811, 6.281], [10.497, 9.644, 2.062], [2.819, 7.601, 6.242], [4.682, 1.735, 5.025], [8.991, 5.814, 5.784], [5.027, 7.451, 2.124], [0.601, 6.195, 10.556], [9.536, 3.068, 6.59], [6.827, 4.721, 7.278], [5.469, 7.307, 7.316], [0.61, 8.735, 5.036], [6.198, 1.092, 10.27], [7.232, 10.031, 3.893], [6.067, 6.663, 10.669], [2.333, 9.051, 2.762], [2.968, 0.257, 0.241], [9.945, 3.138, 0.458], [5.323, 9.386, 10.691], [8.988, 6.026, 0.604], [9.527, 4.629, 8.794], [1.778, 1.048, 2.572], [7.728, 9.852, 8.852], [1.936, 8.586, 0.414], [4.644, 2.556, 0.824], [6.375, 2.247, 7.913], [1.401, 4.223, 2.37], [8.983, 8.507, 5.94], [3.154, 10.644, 5.293], [3.208, 5.895, 0.833]], "Sn": [[5.159, 2.788, 9.807], [1.391, 10.383, 1.334], [2.612, 8.846, 4.685]], "Zn": [[1.315, 7.91, 9.669], [7.18, 5.258, 0.566], [8.398, 10.363, 5.714], [8.746, 2.446, 4.012], [2.689, 1.279, 4.321]]}}, "structure_relaxed_by_dft": {"cubic_cell_side_angstrom": 10.943, "positions_angstrom": {"Hf": [[9.728, 6.429, 9.603], [9.506, 7.921, 1.506], [8.192, 3.304, 8.045], [5.265, 10.724, 4.769]], "In": [[4.196, 7.747, 0.192], [2.395, 0.266, 9.123], [6.157, 0.112, 8.316], [2.58, 2.69, 1.496], [5.882, 5.822, 8.782], [10.247, 7.096, 4.575], [7.58, 7.125, 6.656], [7.216, 8.498, 10.324], [10.927, 8.902, 6.987], [0.131, 2.517, 9.754], [2.584, 3.042, 7.294], [2.372, 5.15, 9.878], [10.671, 5.004, 6.901], [5.726, 2.564, 2.923], [7.79, 5.156, 4.028], [10.78, 1.411, 6.23], [9.567, 10.6, 9.547], [4.548, 5.473, 2.412], [3.665, 8.502, 7.846], [10.456, 4.661, 1.689], [4.438, 6.446, 5.596], [8.098, 2.113, 0.236], [2.115, 4.417, 4.338], [5.583, 3.203, 6.182], [4.97, 0.176, 0.791], [8.606, 10.795, 2.489], [1.897, 7.047, 1.958], [6.553, 8.144, 3.275]], "O": [[7.026, 3.777, 10.121], [4.336, 4.509, 9.195], [1.9, 3.217, 10.574], [1.338, 4.441, 8.132], [9.961, 10.715, 7.306], [3.222, 7.112, 9.326], [9.478, 0.751, 4.581], [7.683, 8.763, 1.454], [6.353, 6.495, 4.781], [4.213, 10.366, 8.258], [6.949, 3.251, 4.619], [6.466, 4.654, 2.272], [0.701, 5.612, 5.223], [4.775, 8.732, 4.631], [9.668, 8.4, 10.412], [3.825, 4.422, 6.056], [8.684, 0.155, 0.448], [1.605, 9.354, 8.317], [3.095, 6.329, 3.792], [8.523, 7.159, 3.255], [3.846, 3.59, 3.167], [1.586, 2.537, 5.412], [0.499, 0.285, 10.448], [7.644, 1.818, 2.317], [7.886, 6.92, 8.769], [3.731, 1.94, 8.627], [10.914, 6.731, 2.505], [1.071, 1.618, 8.006], [5.061, 0.484, 2.812], [9.052, 1.81, 9.143], [10.826, 7.08, 8.021], [9.414, 4.101, 3.37], [6.568, 10.819, 6.287], [10.487, 9.636, 2.057], [2.817, 7.575, 6.244], [4.617, 1.717, 5.089], [8.981, 5.803, 5.795], [5.021, 7.473, 2.111], [0.594, 6.155, 10.603], [9.515, 3.049, 6.556], [6.821, 4.71, 7.254], [5.476, 7.308, 7.328], [0.624, 8.71, 5.019], [6.203, 1.097, 10.281], [7.21, 10.043, 3.895], [6.053, 6.662, 10.66], [2.33, 9.021, 2.724], [2.978, 0.252, 0.25], [9.929, 3.133, 0.438], [5.328, 9.385, 10.672], [8.964, 6.028, 0.602], [9.547, 4.593, 8.791], [1.778, 1.051, 2.567], [7.727, 9.821, 8.84], [1.924, 8.578, 0.375], [4.638, 2.576, 0.828], [6.365, 2.244, 7.919], [1.403, 4.234, 2.371], [8.983, 8.496, 5.94], [3.127, 10.591, 5.272], [3.224, 5.878, 0.828]], "Sn": [[5.155, 2.786, 9.794], [1.393, 10.369, 1.33], [2.627, 8.777, 4.643]], "Zn": [[1.285, 7.9, 9.624], [7.159, 5.253, 0.575], [8.392, 10.356, 5.716], [8.745, 2.435, 4.01], [2.679, 1.268, 4.321]]}}, "run_times": ["melt and quench on the learned potential PET-MAD-S 1.6 (with VASP's single points, to correct its pressure), 6 runs (100 to 101 atoms): 2,177 to 5,749 s each on 16 vCPUs (AMD EPYC, Intel Xeon).", "r²SCAN+rVV10 relaxation in VASP, 6 runs (100 to 101 atoms): 663 to 2,669 s each on 16 vCPUs (AMD EPYC, Intel Xeon).", "r²SCAN response to a field in VASP, 4 runs (100 to 101 atoms): 1,630 to 4,273 s each on 16 vCPUs (AMD EPYC, Intel Xeon).", "r²SCAN+rVV10 force constants in VASP, 4 runs (100 to 101 atoms): 1,284 to 3,188 s each on 16 vCPUs (AMD EPYC, Intel Xeon).", "r²SCAN+rVV10 elastic constants in VASP, 6 runs (100 to 101 atoms): 3,290 to 4,744 s each on 16 vCPUs (AMD EPYC).", "HSE06 levels in VASP, 4 runs (100 to 101 atoms): 347 to 473 s each on 16 vCPUs (AMD EPYC).", "r²SCAN optical spectrum in VASP, 4 runs (100 to 101 atoms): 1,171 to 2,453 s each on 16 vCPUs (AMD EPYC, Intel Xeon)."]}